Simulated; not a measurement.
{"material": "monolayer antimonene on Pt(100)", "family": "contacts to monolayer semiconductors", "design": {"channel": "antimonene", "contact": "Pt", "face": "(100)"}, "system": "monolayer antimonene on Pt(100)", "channel": "antimonene", "contact": "Pt", "contact_structure": "fcc", "contact_face": "(100)", "method": "One unstrained sheet on a slab of the contact, relaxed in r²SCAN+rVV10 by our DFT code, with 0.1 eV of Gaussian smearing, from a structure that the learned potential PET-MAD had chosen and relaxed. The free sheet's HSE06 band edges, with spin–orbit shifts from r²SCAN in VASP, are placed by the electrostatic potential at the sheet's innermost atoms. The values are the cells' weighted mean.", "check_against_measurements": {"summary": "Against published spectra of 18 monolayers on clean conductors (such as those of Bruix et al.), hole barriers were 0.20 eV off (root mean square, and 0.64 at worst), and the change from one channel to another 0.13 eV off, while three monolayer transistors' electron barriers (Xing et al. and Liu et al.) were 0.16 to 0.63 eV under the calculated ones. The change from one contact to another is much less sure: in those spectra it was 0.23 eV off, no better than predicting no change (0.20), and in devices, mostly of thicker flakes that were calculated as one sheet, it was 0.34 eV off against 0.42, a gain that rests on one laboratory's series, with only 5 of 14 large calculated changes measured at half their size or more. One more measured contact gave no result, as its relaxation didn't settle. A later comparison, with one spectrum each of MoSSe, WSSe, PtTe₂, phosphorene, arsenene and PbI₂ (such as that of Sakano et al.), was worse: their hole barriers were 0.38 eV off (0.73 for phosphorene), and a change of channel 0.41 eV, against 0.73 for predicting none. Beyond those, only the dichalcogenides of Mo and W, PtSe₂, InSe and GaSe were compared. The other properties, the metallic compounds and most of the other contacts weren't.", "properties": {"electron barrier": {"bar": "missed, with an error of 0.23 eV in a change of contact in spectra, against 0.20 for predicting no change, though it met the bar in devices and, over all the spectra, for a change of channel", "least_change_taken_as_resolved": "0.45 eV"}, "hole barrier": {"bar": "missed, with an error of 0.23 eV in a change of contact in spectra, against 0.20 for predicting no change, though it met the bar in devices and, over all the spectra, for a change of channel", "least_change_taken_as_resolved": "0.45 eV"}}, "failed": {"a barrier's change between two contacts, against spectra": "an error in a change of 0.23 eV, against a bar of 0.40 and 0.20 for predicting no change, though it beat that against devices"}}, "limits": "This is an ideal, clean and static contact to an undoped sheet, unlike a metal that is evaporated straight onto one. The free sheet's edges are moved rigidly, which leaves out the contact's screening of the gap and the mixing of their states. Barriers read from transistors can be far lower. Only pure Fe, Co and Ni have spin, and no charge density wave is looked for, though a contact's free top layer can relax into one. The sheet can shift one thin slab's work function by up to about 0.3 eV.", "caution": "Some of these results are doubtful; see the notes after them.", "definitions": "The electron barrier is the sheet's conduction edge less the Fermi level, and the hole barrier the Fermi level less its valence edge. The spacing is between the two facing planes of atoms. The work of separation parts the two without letting either relax.", "free_sheet": {"structure": "buckled honeycomb", "lattice_A": [4.071, 4.071], "ionisation_energy_eV": 4.9, "electron_affinity_eV": 3.431}, "values": {"electron_barrier_eV": 0.985, "hole_barrier_eV": 0.484, "work_function_of_slab_underside_eV": 5.813, "vacuum_level_change_on_adding_sheet_eV": -1.24, "rigid_work_of_separation_J_per_m2": 2.361, "spacing_between_outer_planes_A": 2.19}, "cells": [{"contact_thickness": "5 planes", "contact_strains": [0.0162, -0.0222], "area_A2": 114.8, "weight": 0.5, "values": {"electron_barrier_eV": 0.985, "hole_barrier_eV": 0.484, "work_function_of_slab_underside_eV": 5.81, "vacuum_level_change_on_adding_sheet_eV": -1.232, "rigid_work_of_separation_J_per_m2": 2.355, "spacing_between_outer_planes_A": 2.19}, "largest_force_eV_per_A": 0.022, "structure_from_learned_potential": {"cell_A": [[8.141, 0.0, 0.0], [0.0, 14.101, 0.0], [0.0, 0.0, 25.915]], "symbols": ["Sb", "Sb", "Sb", "Sb", "Sb", "Sb", "Sb", "Sb", "Sb", "Sb", "Sb", "Sb", "Sb", "Sb", "Sb", "Sb", "Pt", "Pt", "Pt", "Pt", "Pt", "Pt", "Pt", "Pt", "Pt", "Pt", "Pt", "Pt", "Pt", "Pt", "Pt", "Pt", "Pt", "Pt", "Pt", "Pt", "Pt", "Pt", "Pt", "Pt", "Pt", "Pt", "Pt", "Pt", "Pt", "Pt", "Pt", "Pt", "Pt", "Pt", "Pt", "Pt", "Pt", "Pt", "Pt", "Pt", "Pt", "Pt", "Pt", "Pt", "Pt", "Pt", "Pt", "Pt", "Pt", "Pt", "Pt", "Pt", "Pt", "Pt", "Pt", "Pt", "Pt", "Pt", "Pt", "Pt", "Pt", "Pt", "Pt", "Pt", "Pt", "Pt", "Pt", "Pt", "Pt", "Pt", "Pt", "Pt", "Pt", "Pt", "Pt"], "positions_A": [[5.204, 10.112, 17.124], [7.325, 11.286, 18.632], [9.356, 10.074, 16.842], [11.275, 11.3, 18.698], [7.045, 13.741, 17.167], [9.055, 14.96, 18.916], [5.263, 17.562, 17.298], [7.437, 18.711, 18.791], [11.229, 13.856, 17.398], [13.316, 15.142, 18.889], [9.338, 17.219, 17.17], [11.267, 18.566, 18.884], [6.988, 20.928, 16.875], [8.96, 21.99, 18.783], [11.044, 20.909, 17.141], [13.149, 21.823, 18.826], [5.411, 11.353, 14.89], [5.421, 8.438, 14.996], [5.423, 5.607, 14.992], [5.408, 2.753, 14.889], [5.435, -0.015, 15.006], [2.712, 11.299, 14.923], [2.723, 8.483, 15.015], [2.728, 5.554, 14.908], [2.711, 2.804, 14.996], [2.73, 0.013, 14.921], [-0.037, 11.34, 14.907], [-0.005, 8.453, 14.958], [0.034, 5.581, 14.89], [-0.04, 2.814, 14.913], [0.042, 0.034, 14.907], [6.784, 12.691, 12.924], [6.784, 9.871, 12.924], [6.784, 7.05, 12.924], [6.784, 4.23, 12.924], [6.784, 1.41, 12.924], [4.071, 12.691, 12.924], [4.071, 9.871, 12.924], [4.071, 7.05, 12.924], [4.071, 4.23, 12.924], [4.071, 1.41, 12.924], [1.357, 12.691, 12.924], [1.357, 9.871, 12.924], [1.357, 7.05, 12.924], [1.357, 4.23, 12.924], [1.357, 1.41, 12.924], [0.0, 0.0, 10.925], [0.0, 11.281, 10.925], [0.0, 8.461, 10.925], [0.0, 5.64, 10.925], [0.0, 2.82, 10.925], [5.428, 0.0, 10.925], [5.428, 11.281, 10.925], [5.428, 8.461, 10.925], [5.428, 5.64, 10.925], [5.428, 2.82, 10.925], [2.714, 0.0, 10.925], [2.714, 11.281, 10.925], [2.714, 8.461, 10.925], [2.714, 5.64, 10.925], [2.714, 2.82, 10.925], [1.357, 1.41, 8.933], [1.357, 12.691, 8.933], [1.357, 9.871, 8.933], [1.357, 7.05, 8.933], [1.357, 4.23, 8.933], [6.784, 1.41, 8.933], [6.784, 12.691, 8.933], [6.784, 9.871, 8.933], [6.784, 7.05, 8.933], [6.784, 4.23, 8.933], [4.071, 1.41, 8.933], [4.071, 12.691, 8.933], [4.071, 9.871, 8.933], [4.071, 7.05, 8.933], [4.071, 4.23, 8.933], [2.714, 2.82, 7.0], [2.714, 0.0, 7.0], [2.714, 11.281, 7.0], [2.714, 8.461, 7.0], [2.714, 5.64, 7.0], [0.0, 2.82, 7.0], [0.0, 0.0, 7.0], [0.0, 11.281, 7.0], [0.0, 8.461, 7.0], [0.0, 5.64, 7.0], [5.428, 2.82, 7.0], [5.428, 0.0, 7.0], [5.428, 11.281, 7.0], [5.428, 8.461, 7.0], [5.428, 5.64, 7.0]]}, "structure_after_dft": {"cell_A": [[8.141, 0.0, 0.0], [0.0, 14.101, 0.0], [0.0, 0.0, 25.915]], "symbols": ["Sb", "Sb", "Sb", "Sb", "Sb", "Sb", "Sb", "Sb", "Sb", "Sb", "Sb", "Sb", "Sb", "Sb", "Sb", "Sb", "Pt", "Pt", "Pt", "Pt", "Pt", "Pt", "Pt", "Pt", "Pt", "Pt", "Pt", "Pt", "Pt", "Pt", "Pt", "Pt", "Pt", "Pt", "Pt", "Pt", "Pt", "Pt", "Pt", "Pt", "Pt", "Pt", "Pt", "Pt", "Pt", "Pt", "Pt", "Pt", "Pt", "Pt", "Pt", "Pt", "Pt", "Pt", "Pt", "Pt", "Pt", "Pt", "Pt", "Pt", "Pt", "Pt", "Pt", "Pt", "Pt", "Pt", "Pt", "Pt", "Pt", "Pt", "Pt", "Pt", "Pt", "Pt", "Pt", "Pt", "Pt", "Pt", "Pt", "Pt", "Pt", "Pt", "Pt", "Pt", "Pt", "Pt", "Pt", "Pt", "Pt", "Pt", "Pt"], "positions_A": [[5.218, 10.135, 17.111], [7.357, 11.335, 18.565], [9.391, 10.051, 16.769], [11.259, 11.272, 18.68], [6.984, 13.776, 17.122], [9.014, 14.996, 18.85], [5.241, 17.45, 17.328], [7.394, 18.683, 18.737], [11.158, 13.817, 17.387], [13.235, 15.054, 18.904], [9.344, 17.253, 17.12], [11.262, 18.558, 18.854], [6.95, 20.91, 16.809], [8.93, 21.989, 18.724], [11.04, 20.902, 17.128], [13.159, 21.858, 18.782], [5.414, 11.346, 14.862], [5.422, 8.452, 14.968], [5.417, 5.628, 14.932], [5.41, 2.781, 14.882], [5.431, -0.01, 14.952], [2.724, 11.296, 14.872], [2.728, 8.481, 14.99], [2.723, 5.582, 14.877], [2.714, 2.812, 14.95], [2.732, 0.013, 14.904], [-0.046, 11.337, 14.882], [0.001, 8.454, 14.903], [0.037, 5.582, 14.856], [-0.048, 2.802, 14.884], [0.054, 0.024, 14.878], [6.784, 12.691, 12.893], [6.784, 9.871, 12.893], [6.784, 7.05, 12.893], [6.784, 4.23, 12.893], [6.784, 1.41, 12.893], [4.071, 12.691, 12.893], [4.071, 9.871, 12.893], [4.071, 7.05, 12.893], [4.071, 4.23, 12.893], [4.071, 1.41, 12.893], [1.357, 12.691, 12.893], [1.357, 9.871, 12.893], [1.357, 7.05, 12.893], [1.357, 4.23, 12.893], [1.357, 1.41, 12.893], [0.0, 0.0, 10.923], [0.0, 11.281, 10.923], [0.0, 8.461, 10.923], [0.0, 5.64, 10.923], [0.0, 2.82, 10.923], [5.428, 0.0, 10.923], [5.428, 11.281, 10.923], [5.428, 8.461, 10.923], [5.428, 5.64, 10.923], [5.428, 2.82, 10.923], [2.714, 0.0, 10.923], [2.714, 11.281, 10.923], [2.714, 8.461, 10.923], [2.714, 5.64, 10.923], [2.714, 2.82, 10.923], [1.357, 1.41, 8.97], [1.357, 12.691, 8.97], [1.357, 9.871, 8.97], [1.357, 7.05, 8.97], [1.357, 4.23, 8.97], [6.784, 1.41, 8.97], [6.784, 12.691, 8.97], [6.784, 9.871, 8.97], [6.784, 7.05, 8.97], [6.784, 4.23, 8.97], [4.071, 1.41, 8.97], [4.071, 12.691, 8.97], [4.071, 9.871, 8.97], [4.071, 7.05, 8.97], [4.071, 4.23, 8.97], [2.714, 2.82, 7.05], [2.714, 0.0, 7.05], [2.714, 11.281, 7.05], [2.714, 8.461, 7.05], [2.714, 5.64, 7.05], [0.0, 2.82, 7.05], [0.0, 0.0, 7.05], [0.0, 11.281, 7.05], [0.0, 8.461, 7.05], [0.0, 5.64, 7.05], [5.428, 2.82, 7.05], [5.428, 0.0, 7.05], [5.428, 11.281, 7.05], [5.428, 8.461, 7.05], [5.428, 5.64, 7.05]]}}, {"contact_thickness": "6 planes", "contact_strains": [0.0162, -0.0222], "area_A2": 114.8, "weight": 0.5, "values": {"electron_barrier_eV": 0.985, "hole_barrier_eV": 0.484, "work_function_of_slab_underside_eV": 5.817, "vacuum_level_change_on_adding_sheet_eV": -1.248, "rigid_work_of_separation_J_per_m2": 2.367, "spacing_between_outer_planes_A": 2.189}, "largest_force_eV_per_A": 0.022, "structure_from_learned_potential": {"cell_A": [[8.141, 0.0, 0.0], [0.0, 14.101, 0.0], [0.0, 0.0, 27.917]], "symbols": ["Sb", "Sb", "Sb", "Sb", "Sb", "Sb", "Sb", "Sb", "Sb", "Sb", "Sb", "Sb", "Sb", "Sb", "Sb", "Sb", "Pt", "Pt", "Pt", "Pt", "Pt", "Pt", "Pt", "Pt", "Pt", "Pt", "Pt", "Pt", "Pt", "Pt", "Pt", "Pt", "Pt", "Pt", "Pt", "Pt", "Pt", "Pt", "Pt", "Pt", "Pt", "Pt", "Pt", "Pt", "Pt", "Pt", "Pt", "Pt", "Pt", "Pt", "Pt", "Pt", "Pt", "Pt", "Pt", "Pt", "Pt", "Pt", "Pt", "Pt", "Pt", "Pt", "Pt", "Pt", "Pt", "Pt", "Pt", "Pt", "Pt", "Pt", "Pt", "Pt", "Pt", "Pt", "Pt", "Pt", "Pt", "Pt", "Pt", "Pt", "Pt", "Pt", "Pt", "Pt", "Pt", "Pt", "Pt", "Pt", "Pt", "Pt", "Pt", "Pt", "Pt", "Pt", "Pt", "Pt", "Pt", "Pt", "Pt", "Pt", "Pt", "Pt", "Pt", "Pt", "Pt", "Pt"], "positions_A": [[6.647, 12.885, 18.839], [8.557, 14.118, 20.699], [10.632, 12.934, 19.126], [12.76, 14.102, 20.629], [8.514, 16.674, 19.397], [10.598, 17.962, 20.889], [6.621, 20.037, 19.173], [8.547, 21.38, 20.89], [12.473, 16.559, 19.169], [14.482, 17.777, 20.917], [10.687, 20.384, 19.3], [12.862, 21.528, 20.798], [8.332, 23.724, 19.146], [10.437, 24.646, 20.825], [12.421, 23.745, 18.881], [14.392, 24.803, 20.791], [5.422, 11.268, 16.959], [5.46, 8.401, 16.891], [5.387, 5.635, 16.913], [5.469, 2.854, 16.909], [5.393, 0.058, 16.908], [2.708, 11.261, 16.994], [2.709, 8.431, 16.993], [2.693, 5.574, 16.89], [2.721, 2.804, 17.009], [2.699, 0.072, 16.89], [0.01, 11.299, 17.017], [0.013, 8.373, 16.91], [-0.004, 5.624, 16.997], [0.016, 2.833, 16.92], [-0.001, 0.017, 16.922], [6.784, 12.691, 14.927], [6.784, 9.871, 14.927], [6.784, 7.05, 14.927], [6.784, 4.23, 14.927], [6.784, 1.41, 14.927], [4.071, 12.691, 14.927], [4.071, 9.871, 14.927], [4.071, 7.05, 14.927], [4.071, 4.23, 14.927], [4.071, 1.41, 14.927], [1.357, 12.691, 14.927], [1.357, 9.871, 14.927], [1.357, 7.05, 14.927], [1.357, 4.23, 14.927], [1.357, 1.41, 14.927], [0.0, 0.0, 12.923], [0.0, 11.281, 12.923], [0.0, 8.461, 12.923], [0.0, 5.64, 12.923], [0.0, 2.82, 12.923], [5.428, 0.0, 12.923], [5.428, 11.281, 12.923], [5.428, 8.461, 12.923], [5.428, 5.64, 12.923], [5.428, 2.82, 12.923], [2.714, 0.0, 12.923], [2.714, 11.281, 12.923], [2.714, 8.461, 12.923], [2.714, 5.64, 12.923], [2.714, 2.82, 12.923], [1.357, 1.41, 10.926], [1.357, 12.691, 10.926], [1.357, 9.871, 10.926], [1.357, 7.05, 10.926], [1.357, 4.23, 10.926], [6.784, 1.41, 10.926], [6.784, 12.691, 10.926], [6.784, 9.871, 10.926], [6.784, 7.05, 10.926], [6.784, 4.23, 10.926], [4.071, 1.41, 10.926], [4.071, 12.691, 10.926], [4.071, 9.871, 10.926], [4.071, 7.05, 10.926], [4.071, 4.23, 10.926], [2.714, 2.82, 8.933], [2.714, 0.0, 8.933], [2.714, 11.281, 8.933], [2.714, 8.461, 8.933], [2.714, 5.64, 8.933], [0.0, 2.82, 8.933], [0.0, 0.0, 8.933], [0.0, 11.281, 8.933], [0.0, 8.461, 8.933], [0.0, 5.64, 8.933], [5.428, 2.82, 8.933], [5.428, 0.0, 8.933], [5.428, 11.281, 8.933], [5.428, 8.461, 8.933], [5.428, 5.64, 8.933], [4.071, 4.23, 7.0], [4.071, 1.41, 7.0], [4.071, 12.691, 7.0], [4.071, 9.871, 7.0], [4.071, 7.05, 7.0], [1.357, 4.23, 7.0], [1.357, 1.41, 7.0], [1.357, 12.691, 7.0], [1.357, 9.871, 7.0], [1.357, 7.05, 7.0], [6.784, 4.23, 7.0], [6.784, 1.41, 7.0], [6.784, 12.691, 7.0], [6.784, 9.871, 7.0], [6.784, 7.05, 7.0]]}, "structure_after_dft": {"cell_A": [[8.141, 0.0, 0.0], [0.0, 14.101, 0.0], [0.0, 0.0, 27.917]], "symbols": ["Sb", "Sb", "Sb", "Sb", "Sb", "Sb", "Sb", "Sb", "Sb", "Sb", "Sb", "Sb", "Sb", "Sb", "Sb", "Sb", "Pt", "Pt", "Pt", "Pt", "Pt", "Pt", "Pt", "Pt", "Pt", "Pt", "Pt", "Pt", "Pt", "Pt", "Pt", "Pt", "Pt", "Pt", "Pt", "Pt", "Pt", "Pt", "Pt", "Pt", "Pt", "Pt", "Pt", "Pt", "Pt", "Pt", "Pt", "Pt", "Pt", "Pt", "Pt", "Pt", "Pt", "Pt", "Pt", "Pt", "Pt", "Pt", "Pt", "Pt", "Pt", "Pt", "Pt", "Pt", "Pt", "Pt", "Pt", "Pt", "Pt", "Pt", "Pt", "Pt", "Pt", "Pt", "Pt", "Pt", "Pt", "Pt", "Pt", "Pt", "Pt", "Pt", "Pt", "Pt", "Pt", "Pt", "Pt", "Pt", "Pt", "Pt", "Pt", "Pt", "Pt", "Pt", "Pt", "Pt", "Pt", "Pt", "Pt", "Pt", "Pt", "Pt", "Pt", "Pt", "Pt", "Pt"], "positions_A": [[6.686, 12.86, 18.752], [8.549, 14.103, 20.655], [10.647, 12.949, 19.095], [12.783, 14.161, 20.538], [8.441, 16.649, 19.379], [10.519, 17.882, 20.893], [6.626, 20.064, 19.109], [8.546, 21.376, 20.841], [12.408, 16.601, 19.107], [14.436, 17.819, 20.847], [10.671, 20.274, 19.316], [12.825, 21.508, 20.727], [8.326, 23.715, 19.115], [10.44, 24.677, 20.768], [12.38, 23.726, 18.798], [14.364, 24.809, 20.71], [5.428, 11.277, 16.888], [5.464, 8.405, 16.842], [5.376, 5.621, 16.874], [5.486, 2.842, 16.869], [5.378, 0.058, 16.881], [2.71, 11.274, 16.951], [2.702, 8.447, 16.924], [2.694, 5.598, 16.871], [2.717, 2.809, 16.938], [2.699, 0.067, 16.85], [0.017, 11.3, 16.977], [0.009, 8.4, 16.862], [0.001, 5.627, 16.94], [0.02, 2.83, 16.895], [0.01, 0.017, 16.858], [6.784, 12.691, 14.883], [6.784, 9.871, 14.883], [6.784, 7.05, 14.883], [6.784, 4.23, 14.883], [6.784, 1.41, 14.883], [4.071, 12.691, 14.883], [4.071, 9.871, 14.883], [4.071, 7.05, 14.883], [4.071, 4.23, 14.883], [4.071, 1.41, 14.883], [1.357, 12.691, 14.883], [1.357, 9.871, 14.883], [1.357, 7.05, 14.883], [1.357, 4.23, 14.883], [1.357, 1.41, 14.883], [0.0, 0.0, 12.908], [0.0, 11.281, 12.908], [0.0, 8.461, 12.908], [0.0, 5.64, 12.908], [0.0, 2.82, 12.908], [5.428, 0.0, 12.908], [5.428, 11.281, 12.908], [5.428, 8.461, 12.908], [5.428, 5.64, 12.908], [5.428, 2.82, 12.908], [2.714, 0.0, 12.908], [2.714, 11.281, 12.908], [2.714, 8.461, 12.908], [2.714, 5.64, 12.908], [2.714, 2.82, 12.908], [1.357, 1.41, 10.945], [1.357, 12.691, 10.945], [1.357, 9.871, 10.945], [1.357, 7.05, 10.945], [1.357, 4.23, 10.945], [6.784, 1.41, 10.945], [6.784, 12.691, 10.945], [6.784, 9.871, 10.945], [6.784, 7.05, 10.945], [6.784, 4.23, 10.945], [4.071, 1.41, 10.945], [4.071, 12.691, 10.945], [4.071, 9.871, 10.945], [4.071, 7.05, 10.945], [4.071, 4.23, 10.945], [2.714, 2.82, 8.99], [2.714, 0.0, 8.99], [2.714, 11.281, 8.99], [2.714, 8.461, 8.99], [2.714, 5.64, 8.99], [0.0, 2.82, 8.99], [0.0, 0.0, 8.99], [0.0, 11.281, 8.99], [0.0, 8.461, 8.99], [0.0, 5.64, 8.99], [5.428, 2.82, 8.99], [5.428, 0.0, 8.99], [5.428, 11.281, 8.99], [5.428, 8.461, 8.99], [5.428, 5.64, 8.99], [4.071, 4.23, 7.065], [4.071, 1.41, 7.065], [4.071, 12.691, 7.065], [4.071, 9.871, 7.065], [4.071, 7.05, 7.065], [1.357, 4.23, 7.065], [1.357, 1.41, 7.065], [1.357, 12.691, 7.065], [1.357, 9.871, 7.065], [1.357, 7.05, 7.065], [6.784, 4.23, 7.065], [6.784, 1.41, 7.065], [6.784, 12.691, 7.065], [6.784, 9.871, 7.065], [6.784, 7.05, 7.065]]}}], "notes_on_the_results": {"notes": ["in the first cell, the atoms of the sheet's lowest plane lie from 1.86 to 2.48 Å over the contact's top plane, and the barriers are means over places that differ by up to 0.08 eV", "in the second cell, the atoms of the sheet's lowest plane lie from 1.86 to 2.48 Å over the contact's top plane, and the barriers are means over places that differ by up to 0.09 eV", "the sheet is bound by over 2 J/m², so mixed states probably fill its gap, and the barriers only say where the free sheet's edges would lie"]}, "run_times": ["starting structure from the learned potential PET-MAD, 2 runs (91 to 106 atoms): 81 to 84 s each on 16 vCPUs (AMD EPYC, Intel Xeon).", "r²SCAN+rVV10 relaxation in our DFT code (91 atoms): 563 s on 16 vCPUs (AMD EPYC).", "r²SCAN+rVV10 single point in our DFT code, 2 runs (91 to 106 atoms): 148 to 421 s each on 60 vCPUs (Intel Xeon).", "r²SCAN+rVV10 single points on the whole and its two parts in our DFT code (91 atoms): 535 s on 16 vCPUs (Intel Xeon).", "r²SCAN+rVV10 relaxation in our DFT code (106 atoms): 471 s on 60 vCPUs (AMD EPYC).", "r²SCAN+rVV10 single points on the whole and its two parts in our DFT code (106 atoms): 343 s on 60 vCPUs (AMD EPYC)."]}